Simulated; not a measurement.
{"formula": "Y3Ag5Al6", "space_group": "Immm", "property": "electric field gradients and quadrupole couplings", "method": {"name": "r²SCAN", "program": "dft", "known_error": "In our tests on 74 crystals, 83 quadrupole couplings of various elements lay typically 10% from the measured ones, and within 25% four times in five, though small ones can be far off."}, "notes": ["The gradients are for atoms at rest. Vzz is the tensor's principal value of largest size. A coupling is the size of eQVzz/h, for the isotope's tabulated quadrupole moment Q (Stone, IAEA, INDC(NDS)-0833, 2021). A site's number counts its element's sites in the structure's order."], "caution": "Some of these results are doubtful; see the notes after them.", "structure": {"cell": {"a": 4.367, "b": 9.717, "c": 12.836}, "sites": [["Y", "2a", 0, 0, 0], ["Y", "4i", 0, 0, 0.2963], ["Ag", "2d", 0.5, 0, 0.5], ["Ag", "8l", 0, 0.3577, 0.339], ["Al", "4h", 0, 0.1902, 0.5], ["Al", "8l", 0, 0.2808, 0.1347]], "relaxed_in": "r²SCAN", "starting_structure": "a calculated one from the Alexandria database"}, "values": {"sites": {"Y1": {"Vzz_1e21_V_per_m2": 5.45, "asymmetry": 0.58}, "Y2": {"Vzz_1e21_V_per_m2": -2.91, "asymmetry": 0.8}, "Ag1": {"Vzz_1e21_V_per_m2": -2.68, "asymmetry": 0.19}, "Ag2": {"Vzz_1e21_V_per_m2": 3.58, "asymmetry": 0.46}, "Al1": {"Vzz_1e21_V_per_m2": -1.69, "asymmetry": 0.14, "Vzz_axis": "along c", "isotope": "27Al", "quadrupole_coupling_size_MHz": 5.99, "highest_NQR_line_MHz": 1.79}, "Al2": {"Vzz_1e21_V_per_m2": 1.92, "asymmetry": 0.49, "Vzz_axis": "at 76° to its shortest bond (to Ag)", "isotope": "27Al", "quadrupole_coupling_size_MHz": 6.82, "highest_NQR_line_MHz": 1.96}}}, "ground_state": {"method": "r²SCAN", "program": "dft", "energy_above_hull_meV_per_atom": 52, "magnetic_order": "none"}, "notes_on_the_results": {"notes": ["By Löwdin's projections, Al1's p orbital along the axis of Vzz holds 0.87 electrons, and the two across it 0.81 each on average; Al2's p orbital along the axis of Vzz holds 0.77 electrons, and the two across it 0.91 each on average. These counts move charge from anions to cations, so they compare only between sites with like neighbours, and to about 0.03 electron. In our tests an imbalance of under 0.2 electron followed the gradient poorly.", "At Y1, Y2, Ag1 and Ag2, a coarser mesh of k-points may change the gradient by up to a quarter, or by 0.04 × 10²¹ V/m² where it is small."]}, "run_times": {"this_property": ["r²SCAN single point with electric field gradients, 2 runs (14 atoms): 8 s (324 k-points) and 18 s (675 k-points) on 16 vCPUs (AMD EPYC).", "r²SCAN single point (14 atoms, 324 k-points): 12 s on 16 vCPUs (AMD EPYC).", "Together these used 10 vCPU-minutes."]}}